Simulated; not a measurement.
{"material": "amorphous C₃₈H₂₄B₂₀N₁₈ at 3.118 g/cm³", "nominal_atomic_percent": {"B": 20.0, "C": 38.0, "H": 24.0, "N": 18.0}, "how_its_cells_were_made": "Learned potentials (NEPs) cooled 6 melts of about 119 atoms (starting temperature 4000 K) at 35 to 560 K/ps, at the stated density. Of several coolings of each, the amorphous one of lowest energy was annealed by the learned potential PET-MAD. The amorphous ones were 6 from NEP89. VASP, in r²SCAN+rVV10 without spin, then relaxed each glass's atoms at 0 K. Springs hindered gas molecules from forming while it was hot. The density is an input. So fast a quench leaves far more dangling bonds than a real film has, and the composition may really crystallise or unmix.", "cell": "Number 3 of 6. One cell's values scatter about the glass's.", "atoms_in_the_cell": {"B": 24, "C": 45, "H": 29, "N": 21}, "structure": {"method": "A learned potential's quench, last relaxed in r²SCAN+rVV10 by our DFT code.", "cubic_cell_side_angstrom": 8.426, "positions_angstrom": {"B": [[0.57, 7.1, 1.08], [6.18, 5.27, 1.87], [1.21, 0.7, 2.82], [3.85, 4.72, 2.09], [0.7, 7.09, 6.43], [4.18, 0.12, 6.42], [8.25, 0.54, 0.65], [8.26, 5.13, 7.65], [6.66, 3.12, 5.8], [6.42, 1.33, 7.24], [2.47, 2.87, 3.47], [0.85, 8.27, 5.2], [7.03, 5.65, 5.5], [7.08, 4.81, 0.32], [1.79, 5.46, 4.39], [3.66, 1.55, 2.09], [1.71, 1.15, 5.84], [2.74, 3.85, 6.96], [6.6, 6.39, 0.43], [4.92, 0.07, 0.39], [5.32, 2.99, 1.68], [2.22, 3.25, 1.06], [3.26, 6.35, 6.9], [3.12, 1.68, 7.95]], "C": [[1.36, 3.74, 6.28], [4.93, 4.69, 6.52], [2.74, 6.75, 2.41], [8.04, 8.23, 6.2], [2.75, 6.39, 0.95], [6.05, 4.5, 5.46], [4.7, 8.29, 4.03], [0.28, 1.43, 7.84], [0.39, 3.8, 7.33], [7.78, 1.61, 4.23], [6.63, 0.2, 2.61], [5.52, 4.51, 4.08], [3.25, 4.94, 4.76], [6.71, 4.49, 3.13], [0.04, 2.82, 8.3], [4.89, 3.47, 7.41], [4.79, 3.17, 4.04], [1.59, 6.35, 0.18], [1.03, 2.54, 5.42], [6.61, 7.74, 6.18], [4.01, 6.06, 2.74], [5.24, 8.06, 2.65], [0.71, 3.16, 1.11], [6.38, 2.28, 1.01], [3.9, 6.26, 0.1], [4.77, 6.94, 4.86], [5.65, 0.88, 4.76], [7.96, 2.21, 5.54], [1.46, 6.56, 3.24], [7.87, 4.95, 3.77], [0.61, 4.35, 4.08], [3.42, 3.49, 4.45], [7.04, 1.04, 1.43], [8.35, 5.79, 6.24], [1.07, 2.95, 3.98], [3.29, 0.38, 4.18], [4.4, 5.67, 4.1], [0.31, 1.86, 3.35], [7.85, 1.18, 6.69], [5.14, 6.92, 0.55], [6.2, 2.85, 7.25], [6.1, 0.97, 0.27], [7.02, 3.19, 0.05], [0.93, 4.96, 5.52], [5.22, 6.66, 2.1]], "H": [[7.24, 7.73, 2.51], [1.75, 0.17, 7.54], [2.51, 4.1, 8.27], [3.94, 5.17, 8.4], [2.75, 7.8, 2.54], [7.98, 7.47, 7.77], [0.44, 5.31, 1.98], [7.85, 5.98, 4.11], [5.57, 1.7, 3.01], [5.24, 5.54, 7.09], [3.21, 3.06, 5.38], [4.8, 2.35, 5.86], [1.87, 0.44, 0.88], [3.57, 8.1, 1.62], [1.93, 4.57, 2.6], [0.25, 4.07, 1.45], [7.87, 3.86, 6.74], [0.4, 2.45, 1.88], [4.75, 3.83, 8.41], [2.72, 7.91, 4.25], [1.16, 5.29, 0.09], [3.54, 1.85, 5.48], [6.71, 7.3, 4.27], [6.33, 7.19, 7.07], [8.35, 7.75, 3.47], [6.21, 5.3, 8.04], [3.13, 8.07, 7.98], [6.92, 3.46, 2.85], [1.55, 7.28, 5.48]], "N": [[4.82, 2.34, 2.85], [1.69, 1.19, 7.39], [3.22, 0.92, 5.49], [3.11, 2.15, 0.9], [1.89, 6.84, 7.3], [2.65, 3.95, 2.26], [7.74, 7.4, 0.35], [4.34, 0.3, 1.73], [4.05, 7.18, 6.02], [0.89, 7.9, 3.71], [3.84, 0.36, 7.83], [5.7, 0.45, 6.16], [5.41, 2.3, 5.02], [1.07, 0.14, 1.42], [2.66, 1.28, 3.18], [3.69, 2.74, 7.06], [3.5, 4.98, 6.26], [5.03, 4.33, 1.57], [6.8, 0.75, 3.96], [0.42, 6.26, 2.3], [6.29, 6.89, 5.09]]}}, "density": {"method": "It's an input.", "g_per_cm3": 3.12}, "pressure": {"method": "The static pressure at that density, in r²SCAN+rVV10 by our DFT code.", "known_error": "It was within 1.5 GPa of VASP's in 19 films. It depends on the quench, and isn't a prediction of a deposited film's stress.", "caution": "Some of these results are doubtful; see the notes after them.", "gpa": 48.6, "notes_on_the_results": {"caution": ["At this density the quenched network is strongly compressed, so the values below aren't those of a film that is free of stress."]}}, "thermal_conductivity": {"method": "Calculated by the harmonic theory of Allen and Feldman, in r²SCAN+rVV10 without spin, by our plane-wave PAW DFT code. That relaxed the cell's atoms again at its volume, to 0.003 eV/Å, and found its force constants by perturbation theory, at 500 eV and the k-point (¼, ¼, ¼). They were interpolated to 4×4×4 wavevectors, with the long-ranged forces of the Born charges. A mode's diffusivity sums its couplings to the others by the heat flux, and we gave that sum's delta function a Gaussian's standard deviation of 2.9 meV, which is four spacings of the lower half of the modes. The modes have Bose–Einstein statistics, and the structure is frozen at every temperature. Anharmonicity, the long free paths of sound waves, any electrons' heat and a film's interfaces are left out.", "known_error": "It failed its check, and can read far too low. For 17 films of silicon nitride, silicon and carbon at room temperature, it gave a median 0.7 of the measured value, and 0.4 to 1.0 for eight in ten. It told them apart no better than one constant does. Hydrogenated silicon came out at a third of the measured value, and a bulk diamond-like carbon at under a tenth. Three carbon films read 0.8 to 1.5 at room temperature, and 0.4 to 0.9 at 100 K.", "cautions": ["Some of these results are doubtful; see the notes after them."], "at_300_k_w_per_m_k": 2.03, "along_x_y_and_z_at_300_k_w_per_m_k": [2.1, 1.98, 2.01], "by_temperature_w_per_m_k": {"100 K": 0.445, "150 K": 0.87, "200 K": 1.3, "250 K": 1.69, "300 K": 2.03, "400 K": 2.55, "500 K": 2.91, "600 K": 3.15}, "notes_on_the_results": {"cautions": ["In this cell, halving or doubling the Gaussian changes the value at 300 K by 13%.", "In this cell, halving or doubling the Gaussian changes the value at 100 K by 40%."]}}, "dielectric_response": {"method": "Perturbation theory in r²SCAN+rVV10 by our DFT code, on a shifted 2×2×2 mesh, with the ions' part from the harmonic modes at Γ. One soft mode can dominate that part in a cell.", "known_error": "These weren't checked against measurements, and defect levels in a quenched cell's gap can inflate them. In 16 cells the electronic constant was a median 7% above that of a method in VASP, and the static one 11%.", "electronic_dielectric_constant": 8.1, "static_dielectric_constant": 13.0, "mean_born_charges_e": {"B": 1.49, "C": -0.14, "H": 0.29, "N": -1.81}}, "run_times": ["r²SCAN+rVV10 relaxation, perturbation theory with a field and Allen–Feldman sums in our DFT code (119 atoms): 469 s on 16 vCPUs (AMD EPYC)."]}